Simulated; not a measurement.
{"formula": "Cs3Sc(AsO4)2", "space_group": "P-3m1", "property": "spin–orbit splittings at the band edges", "method": {"name": "r²SCAN with spin–orbit coupling", "program": "dft", "known_error": "In our tests on 11 semiconductors with no atom heavier than tellurium, r²SCAN's split-off energies were typically 5% under the measured ones (in Carrier and Wei, arXiv:cond-mat/0403409), while its gaps are usually too narrow, and its spin splittings have had only one test against measurement (Sakano et al., arXiv:1205.3005)."}, "notes": ["The bands, and so the gap, were made self-consistent with spin–orbit coupling, with no atom moved.", "The crystal has an inversion, which with time reversal keeps every level twofold, so no band's spins are split.", "The remaining notes are on the crystal's structure and ground state.", "The gap in r²SCAN is typically 20 to 30% too narrow, by our tests."], "values": {"r²SCAN_gap_without_the_coupling_eV": 4.62, "r²SCAN_gap_with_the_coupling_eV": 4.61, "valence_top_at": "A", "conduction_bottom_at": "Γ", "valence_spin_splitting_meV": 0, "valence_spin_splitting_coefficient_α_eV_Å": 0, "conduction_spin_splitting_meV": 0, "conduction_spin_splitting_coefficient_α_eV_Å": 0}, "structure": {"cell": {"a": 5.802, "c": 8.602}, "sites": [["Cs", "1a", 0, 0, 0], ["Cs", "2d", "1/3", "2/3", 0.2344], ["Sc", "1b", 0, 0, 0.5], ["As", "2d", "1/3", "2/3", 0.7013], ["O", "2d", "1/3", "2/3", 0.8956], ["O", "6i", 0.1729, 0.8271, 0.6394]], "relaxed_in": "r²SCAN", "starting_structure": "a guess, made by putting other elements into another crystal's structure, and relaxing or resizing it with learned potentials"}, "ground_state": {"method": "r²SCAN", "program": "dft", "energy_above_hull_meV_per_atom": 0, "magnetic_order": "none"}, "notes_on_the_results": {"notes": ["Without the coupling, neither edge is a threefold level that lies clear of the other bands, so no split-off energy is given."]}, "run_times": {"this_property": ["r²SCAN+SOC single point with band energies (14 atoms, 48 k-points, with a search for the band edges over many further k-points): 14 s on 16 vCPUs (Intel Xeon)."]}}